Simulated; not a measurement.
{"formula": "NaLi(NO3)2", "space_group": "C2/c", "property": "refractive index and optical absorption", "method": {"name": "r²SCAN by independent particles, moved to HSE06's gap, without excitons, local fields, phonons or spin–orbit coupling", "program": "dft", "known_error": "In our tests on 54 crystals with direct gaps over 1.2 eV, it missed the refractive index measured below the gap by 3% on average, while Abbe numbers were about a quarter too high, and absorption near the edge was often only half the measured."}, "notes": ["Local fields, which are strong in a molecule or a molecular ion, would lower the index most along its bonds, and can halve the birefringence.", "The nitrate ion also absorbs light near 4.1 eV, by an excitation within the ion, which a band gap leaves out (in water at 303 nm: Holliman et al., 2017, Sci. Rep. 7, 11105).", "Coordinates of k are in the reciprocal axes of the conventional cell.", "The remaining notes are on the crystal's structure and ground state.", "The gap in r²SCAN is typically 20 to 30% too narrow, by our tests."], "values": {"refractive_index_at_long_wavelengths": 1.6, "electronic_permittivity": 2.56, "refractive_index_at_589_nm": 1.62, "refractive_index_at_589_nm_by_polarisation": {"at 25° from c": 1.37, "along b": 1.73, "at 41° from a": 1.74}, "birefringence_at_long_wavelengths": 0.342, "birefringence_at_589_nm": 0.366, "abbe_number": 38, "onset_of_direct_absorption_at_1_per_μm_eV": 5.61, "onset_above_band_gap_eV": 0.6, "onset_of_direct_absorption_at_10_per_μm_eV": 6.2, "direct_absorption_at_589_nm_per_μm": 0, "efficiency_of_an_ideal_solar_cell_0.5_μm_thick_by_direct_absorption_percent": 0.0}, "structure": {"cell": {"a": 8.09, "b": 9.611, "c": 5.961, "beta": 105.04}, "sites": [["Na", "4e", 0, 0.1261, 0.25], ["Li", "4e", 0, 0.5959, 0.25], ["N", "8f", 0.2507, 0.3566, 0.243], ["O", "8f", 0.1175, 0.4119, 0.118], ["O", "8f", 0.1357, 0.0696, 0.6335], ["O", "8f", 0.2333, 0.2732, 0.7543]], "relaxed_in": "r²SCAN", "starting_structure": "a calculated one from the Alexandria database"}, "ground_state": {"method": "r²SCAN", "program": "dft", "energy_above_hull_meV_per_atom": 30, "magnetic_order": "none"}, "notes_on_the_results": {"notes": ["Every transition is moved up by 1.49 eV, which makes the least direct gap 5.02 eV, as in HSE06. That is also its band gap, to within 0.02 eV.", "The transition across r²SCAN's least direct gap, at the zone-boundary point k = (0, 1, 0), is forbidden or nearly so: its Kane energy 2|p|²/m is under 0.01 eV. The first transition at that point whose mean Kane energy is 1 eV or more lies 1.13 eV higher.", "Direct absorption that is under 1 per μm, but can still matter in a thick piece, begins at the least direct gap of 5.02 eV.", "Some polarisation reaches 1 per μm at 5.57 eV, and each has done so by 6.13 eV. But they don't all reach it at once until 6.41 eV.", "Up to 12 eV, the mean ε₂, smoothed by 0.1 eV, has a peak of 4.2 at 6.9 eV.", "The onsets share the error of HSE06's gap. In our tests on crystals other than halides to which it gave 4 to 6 eV, HSE06 missed 14 measured band gaps by 0.4 eV on average, nearly always too narrow, and 28 edges of absorption by as much, either way."]}, "run_times": {"this_property": ["HSE06 single point with band energies (20 atoms, 24 k-points, bands at 6 k-points): 12 s on 16 vCPUs (Intel Xeon).", "r²SCAN single point with independent-particle optics (20 atoms, 80 k-points, 111 bands, k·p interpolation between the k-points): 60 s on 4 vCPUs (Intel Xeon).", "r²SCAN single point with independent-particle optics (20 atoms, 80 k-points, 1 k-point for the optics, 32 empty bands): 14 s on 4 vCPUs (Intel Xeon).", "Together these used 8.1 vCPU-minutes."]}}